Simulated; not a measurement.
{"material": "amorphous SiO₂/largely crystalline HfO₂ with an oxide layer of 50% In and 50% Nd", "family": "dipole layers between amorphous silica and largely crystalline hafnia", "design": {"dopant": "Nd", "codopant": "In", "share": 50}, "added_cations_1e14_per_cm2": {"In": 3.63, "Nd": 3.63}, "method": "Learned potentials made this structure. NEP89 quenched the two films, and PET-MAD relaxed them, and then, with every mass set to 25 u, melted the middle of the stack at 5000 K, held it at 3200 K for 4.5 ps, cooled it to 1400 K in 9 ps and then to 100 K, and relaxed it. r²SCAN in our DFT code at 500 eV (PAW, Γ point, dipole correction) then relaxed it for up to 12 steps, towards 0.12 eV/Å. Atoms tagged 0 stayed where the potentials put them, and those tagged 2 moved as one body. The undoped stacks' and crystalline oxides' values were calculated beforehand in our DFT code, with the same PAW files. A threshold shift is the vacuum step of a blank, which is the same stack with a layer of HfO₂, less this stack's. The learned potential is poor for open 4f shells, so it melted La in place of Nd, and only the DFT relaxation tells the two apart. There Nd is trivalent, with its 4f electrons held in the core, so their levels are left out of the gap.", "check_against_measurements": "This method missed its check: for six elements, differences between mean shifts were 0.32 V off, where 0.25 was allowed and predicting no change gives 0.44. That supports a large change's direction, and not its size. The other quantities are unchecked. No measured shift was compared for In. No measured shift was compared for Nd.", "limits": "There is no silicon channel, gate metal or fixed charge, and the layer was put at the interface by hand. The potentials have no explicit long-range electrostatics. PET-MAD's energies favour large dipoles more than r²SCAN's do, so it probably exaggerates differences between layers. The slab's free faces can set its gap. The melt's height is fixed by an assumed volume for each oxide, which the added thickness mostly repeats.", "note": "This is one small glass. Its step scatters from glass to glass by 0.6 to 1.2 V, depending on the layer, so only the mean of many is a prediction. A state's shares are as our DFT code divides it among the atoms, and another division would give other shares.", "caution": "Some of these results are doubtful; see the notes after them.", "zero_of_the_shifts": "The blank only adds HfO₂ to HfO₂, which should shift nothing, yet its vacuum step lies 0.26 ± 0.05 V from that of the stack with no layer, for an unknown cause. So the zero of these shifts is unsure by about that much, and those from the blank were mostly more negative than the measured ones.", "threshold_shift_of_all_cells_V": {"mean": -0.443, "standard_error": 0.072, "cells": 127, "mean_from_the_stack_with_no_layer": -0.181}, "r2SCAN": {"vacuum_step_hafnia_less_silica_eV": -1.639, "slab_gap_eV": 3.246, "highest_filled_state_shares": {"O": 0.95, "Si": 0.02, "Hf": 0.0, "In": 0.01, "Nd": 0.01}, "lowest_empty_state_shares": {"O": 0.58, "Si": 0.02, "Hf": 0.08, "In": 0.3, "Nd": 0.03}, "threshold_shift_V": 0.633, "largest_force_left_eV_per_angstrom": 0.054, "dopants": {"In": {"effective_coordination_number": 4.58, "oxygen_bond_angstrom": 2.096, "share_of_its_oxygens_on_Si": 0.47, "share_of_its_oxygens_on_Hf": 0.4}, "Nd": {"effective_coordination_number": 5.41, "oxygen_bond_angstrom": 2.405, "share_of_its_oxygens_on_Si": 0.44, "share_of_its_oxygens_on_Hf": 0.56}}, "Si_O_Si_bridges": 42, "oxygens_on_one_Si": 12, "O_O_bonds": 0}, "structure_from_the_learned_potentials": {"cell_angstrom": [10.5, 10.5, 29.0], "elements": "O Si O Si O O O O O O Si O Si O O O O Si O Si O O O Si O O Si O O O O Si Si Si O O Si O Si O O O O O O O Si Si Si O Si O Si Si O Si O O O O Si O Si Si O O O O O O Si O O Hf O O Hf Hf Hf Hf O Hf O O Hf O Hf Hf Hf Hf O Hf O O O Hf O O Hf Hf O O O O O O O O O O O Hf Hf O O O O O Hf O Hf Hf O Hf Hf O O O Hf O O O O O O O Hf O O O O O O O O O In Nd O Nd O O O Nd O In Nd O O In O O In O", "tags": "01110011101001001010010001100110000011100011000111010000011110111111101121121222211212222111122112211222212212121121222121121112222112111112121111111111111111111111", "positions_angstrom": [[3.092, 1.121, 7.502], [2.107, 10.416, 15.872], [5.369, 6.024, 9.677], [5.862, 9.12, 10.702], [2.183, 6.984, 5.711], [3.866, 6.94, 7.751], [1.452, 2.097, 9.604], [9.881, 8.156, 9.682], [2.591, 9.775, 11.959], [9.058, 6.115, 8.42], [2.812, 9.315, 10.422], [5.565, 9.463, 7.344], [1.804, 0.98, 8.467], [2.122, 7.867, 10.301], [3.583, 2.873, 5.688], [0.832, 9.074, 6.349], [8.244, 1.067, 9.992], [8.568, 6.41, 6.91], [2.018, 10.147, 9.326], [7.041, 9.083, 7.905], [3.903, 4.361, 7.985], [10.445, 5.913, 16.116], [1.005, 6.893, 8.022], [4.42, 4.039, 6.471], [9.868, 6.897, 6.02], [5.842, 7.789, 11.6], [7.944, 0.474, 11.464], [9.535, 0.22, 5.341], [8.294, 2.97, 7.97], [0.053, 1.694, 12.005], [4.387, 9.39, 10.12], [8.001, 0.454, 5.874], [0.483, 0.132, 6.076], [3.167, 1.306, 5.897], [6.786, 10.088, 5.136], [8.024, 4.979, 6.287], [2.857, 4.505, 11.423], [7.84, 6.389, 10.797], [9.124, 6.674, 9.922], [7.524, 7.674, 7.151], [7.779, 2.079, 5.695], [0.487, 0.898, 7.523], [6.936, 8.935, 9.498], [0.079, 6.088, 10.511], [7.997, 10.326, 7.403], [5.934, 3.531, 6.677], [3.774, 6.914, 6.107], [8.195, 2.683, 9.582], [0.49, 2.707, 10.76], [3.731, 8.606, 14.052], [7.532, 3.424, 6.619], [5.94, 5.251, 12.273], [3.947, 5.738, 8.858], [5.308, 9.598, 5.746], [4.627, 8.132, 5.395], [0.841, 7.464, 6.498], [4.285, 0.281, 5.329], [6.892, 3.289, 10.264], [6.367, 10.413, 11.595], [3.524, 0.701, 15.724], [9.481, 2.131, 13.207], [4.343, 5.45, 5.643], [0.81, 7.283, 9.594], [6.211, 6.255, 11.079], [9.611, 3.283, 10.155], [2.829, 5.303, 12.855], [1.304, 3.893, 11.508], [2.873, 5.459, 10.055], [8.856, 9.759, 11.959], [1.712, 0.873, 5.264], [2.342, 9.003, 13.366], [7.984, 1.759, 12.536], [3.763, 3.2, 21.857], [6.418, 8.366, 18.157], [7.558, 3.523, 18.154], [8.964, 8.447, 23.812], [1.611, 8.58, 18.475], [10.261, 3.196, 23.44], [2.349, 8.448, 22.339], [5.013, 3.196, 23.442], [6.484, 10.196, 22.05], [6.542, 1.722, 18.172], [6.19, 10.286, 18.756], [9.013, 6.695, 21.854], [8.855, 10.296, 19.545], [8.963, 1.449, 23.812], [10.26, 6.695, 23.44], [10.262, 10.195, 23.441], [7.598, 1.446, 22.336], [1.213, 5.164, 17.555], [2.476, 8.207, 20.211], [3.742, 3.299, 19.643], [3.877, 3.301, 11.303], [9.013, 10.195, 21.855], [3.715, 8.449, 23.815], [6.122, 4.94, 17.828], [9.591, 0.981, 14.382], [3.714, 4.953, 23.816], [2.348, 4.949, 22.34], [3.884, 6.619, 19.736], [10.464, 7.337, 18.495], [0.905, 4.946, 23.862], [3.714, 1.449, 23.814], [8.964, 4.948, 23.813], [1.236, 6.698, 22.051], [2.917, 10.266, 18.496], [9.014, 3.196, 21.854], [6.157, 8.445, 23.86], [5.234, 2.192, 13.782], [6.486, 3.196, 22.051], [10.448, 1.932, 19.819], [5.012, 10.195, 23.441], [1.38, 1.326, 18.66], [10.143, 4.775, 18.946], [6.156, 1.446, 23.863], [5.711, 8.665, 16.313], [1.235, 3.196, 22.053], [1.235, 10.198, 22.052], [7.599, 4.946, 22.336], [8.376, 9.187, 17.713], [2.348, 1.448, 22.34], [8.996, 6.518, 19.703], [8.036, 8.388, 20.116], [7.598, 8.447, 22.337], [4.362, 10.361, 19.867], [8.703, 1.234, 18.016], [5.125, 1.738, 19.774], [3.763, 10.197, 21.856], [5.012, 6.695, 23.44], [6.484, 6.696, 22.05], [3.764, 6.699, 21.856], [7.902, 4.955, 20.283], [6.688, 1.042, 16.229], [0.906, 8.446, 23.864], [2.142, 3.234, 18.16], [2.664, 1.528, 20.243], [8.956, 3.212, 19.668], [4.983, 3.108, 17.691], [0.29, 9.977, 19.111], [0.906, 1.446, 23.864], [2.611, 4.984, 20.225], [6.156, 4.945, 23.862], [5.05, 8.394, 19.819], [1.001, 0.779, 16.687], [5.084, 4.877, 19.615], [5.41, 5.089, 15.975], [9.252, 7.484, 16.672], [5.456, 10.47, 14.545], [9.739, 3.614, 13.702], [4.001, 7.019, 15.848], [7.723, 6.547, 17.994], [2.295, 4.879, 15.809], [9.07, 8.902, 15.19], [4.026, 3.216, 15.461], [2.108, 8.861, 16.46], [8.725, 0.291, 16.192], [0.736, 5.369, 13.696], [1.603, 10.208, 14.284], [5.092, 6.753, 17.991], [5.794, 3.209, 12.012], [2.523, 6.643, 18.041], [7.767, 1.487, 20.209], [10.085, 9.528, 13.514], [1.07, 7.966, 13.301]]}, "structure_after_r2SCAN": {"cell_angstrom": [10.5, 10.5, 29.0], "elements": "O Si O Si O O O O O O Si O Si O O O O Si O Si O O O Si O O Si O O O O Si Si Si O O Si O Si O O O O O O O Si Si Si O Si O Si Si O Si O O O O Si O Si Si O O O O O O Si O O Hf O O Hf Hf Hf Hf O Hf O O Hf O Hf Hf Hf Hf O Hf O O O Hf O O Hf Hf O O O O O O O O O O O Hf Hf O O O O O Hf O Hf Hf O Hf Hf O O O Hf O O O O O O O Hf O O O O O O O O O In Nd O Nd O O O Nd O In Nd O O In O O In O", "tags": "01110011101001001010010001100110000011100011000111010000011110111111101121121222211212222111122112211222212212121121222121121112222112111112121111111111111111111111", "positions_angstrom": [[3.092, 1.121, 7.502], [2.134, 10.642, 15.555], [5.371, 6.06, 9.65], [5.852, 9.168, 10.663], [2.183, 6.984, 5.711], [3.866, 6.94, 7.751], [1.527, 2.079, 9.61], [9.915, 8.18, 9.668], [2.565, 9.898, 11.754], [9.058, 6.115, 8.42], [2.833, 9.316, 10.278], [5.565, 9.463, 7.344], [1.804, 0.98, 8.467], [2.175, 7.848, 10.266], [3.583, 2.873, 5.688], [0.832, 9.074, 6.349], [8.145, 1.157, 9.934], [8.568, 6.41, 6.91], [1.977, 10.065, 9.182], [7.041, 9.083, 7.905], [3.903, 4.361, 7.985], [10.43, 6.023, 15.788], [1.005, 6.893, 8.022], [4.42, 4.039, 6.471], [9.868, 6.897, 6.02], [5.805, 7.848, 11.567], [7.897, 0.547, 11.398], [9.535, 0.22, 5.341], [8.294, 2.97, 7.97], [0.066, 1.706, 11.912], [4.408, 9.425, 10.007], [8.001, 0.454, 5.874], [0.483, 0.132, 6.076], [3.167, 1.306, 5.897], [6.786, 10.088, 5.136], [8.024, 4.979, 6.287], [2.931, 4.438, 11.362], [7.83, 6.498, 10.761], [9.138, 6.713, 9.905], [7.524, 7.674, 7.151], [7.779, 2.079, 5.695], [0.487, 0.898, 7.523], [6.963, 8.977, 9.501], [0.081, 6.112, 10.519], [7.997, 10.326, 7.403], [5.934, 3.531, 6.677], [3.774, 6.914, 6.107], [8.229, 2.764, 9.561], [0.539, 2.726, 10.71], [3.788, 8.766, 13.792], [7.532, 3.424, 6.619], [5.96, 5.329, 12.24], [3.947, 5.738, 8.858], [5.308, 9.598, 5.746], [4.627, 8.132, 5.395], [0.841, 7.464, 6.498], [4.285, 0.281, 5.329], [6.998, 3.505, 10.222], [6.317, 10.477, 11.574], [3.513, 0.969, 15.374], [9.501, 2.234, 13.081], [4.343, 5.45, 5.643], [0.832, 7.29, 9.588], [6.21, 6.326, 11.042], [9.682, 3.303, 10.081], [2.983, 5.11, 12.861], [1.362, 3.894, 11.465], [2.883, 5.468, 10.058], [8.806, 9.814, 11.81], [1.712, 0.873, 5.264], [2.371, 9.113, 13.153], [7.984, 1.84, 12.45], [3.752, 3.452, 21.447], [6.433, 8.592, 17.793], [7.536, 3.731, 17.771], [8.952, 8.698, 23.401], [1.621, 8.807, 18.086], [10.249, 3.447, 23.03], [2.338, 8.7, 21.929], [5.001, 3.448, 23.031], [6.472, 10.448, 21.639], [6.511, 1.936, 17.779], [6.176, 10.508, 18.374], [9.001, 6.946, 21.444], [8.868, 10.552, 19.171], [8.952, 1.7, 23.401], [10.249, 6.947, 23.029], [10.25, 10.446, 23.03], [7.586, 1.697, 21.926], [1.221, 5.415, 17.276], [2.488, 8.467, 19.817], [3.72, 3.521, 19.227], [3.951, 3.264, 11.091], [9.001, 10.446, 21.444], [3.703, 8.7, 23.405], [6.115, 5.15, 17.442], [9.655, 1.079, 14.217], [3.702, 5.204, 23.405], [2.336, 5.2, 21.93], [3.899, 6.853, 19.343], [10.529, 7.467, 18.092], [0.893, 5.198, 23.452], [3.702, 1.701, 23.404], [8.952, 5.199, 23.402], [1.224, 6.949, 21.64], [2.907, 10.511, 18.107], [9.003, 3.448, 21.443], [6.146, 8.697, 23.449], [5.238, 2.36, 13.586], [6.474, 3.447, 21.641], [10.361, 2.058, 19.461], [5.0, 10.447, 23.03], [1.342, 1.546, 18.301], [10.132, 4.968, 18.611], [6.145, 1.697, 23.452], [5.716, 8.88, 15.963], [1.223, 3.448, 21.642], [1.224, 10.45, 21.641], [7.587, 5.197, 21.926], [8.398, 9.352, 17.37], [2.336, 1.699, 21.93], [8.994, 6.739, 19.31], [8.031, 8.613, 19.734], [7.586, 8.698, 21.926], [4.353, 10.579, 19.467], [8.667, 1.43, 17.629], [5.092, 1.964, 19.374], [3.752, 10.449, 21.446], [5.0, 6.947, 23.03], [6.473, 6.947, 21.639], [3.752, 6.95, 21.445], [7.876, 5.2, 19.873], [6.652, 1.198, 15.877], [0.894, 8.698, 23.453], [2.092, 3.45, 17.801], [2.634, 1.767, 19.852], [8.93, 3.432, 19.28], [4.945, 3.337, 17.294], [0.278, 10.158, 18.711], [0.894, 1.697, 23.454], [2.572, 5.239, 19.791], [6.145, 5.196, 23.452], [5.052, 8.623, 19.442], [1.016, 0.982, 16.354], [5.056, 5.091, 19.225], [5.378, 5.318, 15.607], [9.24, 7.611, 16.289], [5.382, 10.658, 14.264], [9.775, 3.726, 13.52], [4.013, 7.221, 15.566], [7.727, 6.738, 17.607], [2.3, 5.139, 15.529], [9.024, 8.996, 14.826], [3.995, 3.502, 15.088], [2.174, 9.077, 16.106], [8.624, 0.378, 15.857], [0.81, 5.452, 13.559], [1.616, 10.356, 13.991], [5.132, 6.97, 17.636], [5.847, 3.307, 11.878], [2.581, 6.906, 17.644], [7.715, 1.738, 19.812], [10.156, 9.648, 13.257], [1.152, 8.02, 13.139]]}, "notes_on_the_results": {"known_limit": "Where our DFT code holds a lanthanide's 4f shell in the core, it uses pslibrary's PAW files with an added f projector. That projector was set by agreement with VASP, so a repeat in VASP isn't wholly independent. "}, "run_times": ["melt and quench of 2 cells with the learned potential PET-MAD, 64 runs (164 atoms): 2,757 to 4,960 s each on 4 vCPUs (AMD EPYC, Intel Xeon).", "r²SCAN relaxation in our DFT code, 127 runs (164 atoms): 118 to 1,465 s each on 16 vCPUs (AMD EPYC, Intel Xeon).", "HSE06 single point in our DFT code, 4 runs (164 atoms): 840 to 1,235 s each on 16 vCPUs (Intel Xeon)."]}